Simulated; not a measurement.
{"formula": "Nb6C5", "space_group": "C2/m", "property": "phonon-limited electrical resistivity", "method": {"name": "Harmonic phonons and their coupling to the electrons by linear response in r²SCAN, without spin–orbit coupling, and then the Boltzmann equation, whose result our own script scales to the converged plasma energy", "program": "dft", "known_error": "In our tests it gave 0.35 to 1.6 times the measured resistivities of 37 compounds, and typically 0.85 times."}, "notes": ["The mesh of phonons stands for a supercell 11 Å wide. The electrons' smearing of 0.4 eV, with which the phonons were calculated, can hide a weak charge-density wave. For the sums over the Fermi surface, the phonons and their coupling were interpolated onto a much denser mesh.", "The resistivity that is given without an axis is the inverse of the conductivity's mean over directions, the mean free path is a mean too, and the plasma energy a root mean square.", "In our tests on 20 superconductors, λ in r²SCAN was typically 1.5 times the value inferred from experiment."], "caution": "Some of these results are doubtful; see the notes after them.", "structure": {"cell": {"a": 5.491, "b": 9.49, "c": 5.48, "beta": 109.68}, "sites": [["Nb", "4i", 0.2356, 0, 0.7645], ["Nb", "8j", 0.2405, 0.1766, 0.2465], ["C", "2a", 0, 0, 0], ["C", "4g", 0, 0.3331, 0], ["C", "4h", 0, 0.1647, 0.5]], "relaxed_in": "r²SCAN", "starting_structure": "a measured one from the Crystallography Open Database"}, "values": {"resistivity_300K_microohm_cm": 35, "principal_resistivity_300K_microohm_cm": [29, 35, 43], "directions_of_principal_resistivity": ["at 14° to a", "along b", "at 34° to c"], "resistivity_rise_300K_percent_per_K": 0.45, "resistivity_77K_microohm_cm": 2.9, "resistivity_of_8nm_wire_along_best_of_three_axes_300K_microohm_cm": 44, "current_weighted_mean_free_path_300K_nm": 5.6, "drude_lifetime_300K_fs": 10, "electronic_thermal_conductivity_by_wiedemann_franz_300K_W_per_m_K": 21, "plasma_energy_eV": 3.7, "principal_plasma_energy_eV": [3.3, 3.8, 4.0], "directions_of_principal_plasma_energy": ["at 32° to c", "along b", "at 12° to a"], "root_mean_square_fermi_speed_1e6_m_per_s": 0.42, "states_of_both_spins_at_fermi_level_per_eV_per_atom": 0.37, "electron_phonon_coupling_lambda": 0.54, "transport_electron_phonon_coupling": 0.52, "phonon_energy_below_which_half_of_the_transport_coupling_lies_meV": 28, "phonon_energy_below_which_half_of_the_resistivity_at_77K_lies_meV": 22}, "ground_state": {"method": "r²SCAN", "program": "dft", "energy_above_hull_meV_per_atom": 0, "magnetic_order": "none"}, "notes_on_the_results": {"notes": ["In μΩ cm, the resistivity is 1207 times the transport coupling, λ_tr, over the square of the plasma energy in eV, times 0.80 for how fully 300 K excites the phonons, and times 0.94 for the rest: the current favours the states that scatter least, and the bands change within kT of the Fermi level. The rise with temperature and the value at 77 K are by Ziman's formula, which at 77 K lay 10 to 80% above the full Boltzmann equation in our tests.", "The wire is a square one along a, the best of three directions at right angles, whose walls scatter every electron diffusely. Wires in other directions may differ: in our two tests on cubic metals, they gave up to 7% more in NiAl, and about twice as much in ReO₃.", "The mean free path isn't scaled to the converged plasma energy, and its convergence with the mesh for the Fermi surface wasn't checked. With an eighth of the points on the mesh for the Fermi surface, the resistivity comes out 3% lower, and changes by up to 3% along single directions, and the wire's differs by 1%. The full mesh's density of states is within 3% of the converged one. The phonons' own mesh wasn't refined. At q = (0, 0, 0.5), q = (0, 1, 0.5) and q = (0.5, 0.5, −0.5) in the reciprocal axes of the cell that is given, where a distortion would double the primitive cell, the phonons are merely interpolated, so an instability there could be missed.", "The remaining notes are on the crystal's structure and ground state.", "Learned potentials relaxed some other structures of this formula and put them higher, and DFT didn't calculate them, so one may still be lower."]}, "run_times": {"this_property": ["r²SCAN single point (11 atoms, 80 k-points): 9 s on 4 vCPUs (AMD EPYC).", "r²SCAN single point (11 atoms, 9×9×9 k-mesh): 12 s on 16 vCPUs (AMD EPYC).", "r²SCAN relaxation (11 atoms, 288 k-points, 3 steps): 15 s on 16 vCPUs (AMD EPYC).", "r²SCAN DFPT electron–phonon coupling with its ground state, Boltzmann resistivity and Eliashberg equations (11 atoms, 324 k-points, 12-point q-mesh, 6,144-point fine k- and q-mesh): 1.7 h on 60 vCPUs (Intel Xeon).", "Together these used 103 vCPU-hours."]}}